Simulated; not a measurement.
{"formula": "ZnGa3ON3", "space_group": "P1", "property": "point defect", "of": {"defect": "N vacancy", "site": ["N", "1a", 0.1498, 0.326, 0.4403]}, "method": {"name": "HSE06 supercell at one k-point, with the atoms held where r²SCAN left them after a search in PBEsol, and corrected for its size", "program": "VASP 6.6.1, with our DFT code for the band gap and the permittivities, and pydefect 0.10.1 for the correction", "known_error": "Seven anion vacancies' levels were 0.5 eV from measured ones on average."}, "notes": ["The remaining notes are on the crystal's structure and ground state.", "The gap of an oxide of Zn, Cd, In or tetravalent Sn in r²SCAN is often half the real one."], "caution": "Some of these results are doubtful; see the notes after them.", "structure": {"cell": {"a": 6.395, "b": 6.395, "c": 10.393, "alpha": 90.03, "beta": 90.05, "gamma": 119.99}, "sites": [["Zn", "1a", 0, 0, 0], ["Zn", "1a", 0.1609, 0.8238, 0.2469], ["Zn", "1a", 0.4902, 0.496, 0.4992], ["Zn", "1a", 0.6615, 0.8387, 0.7503], ["Ga", "1a", 0.1494, 0.3239, 0.7559], ["Ga", "1a", 0.1569, 0.3376, 0.2557], ["Ga", "1a", 0.1579, 0.8303, 0.7543], ["Ga", "1a", 0.4832, 0.9973, 0.0055], ["Ga", "1a", 0.4829, 0.487, 0.0044], ["Ga", "1a", 0.5011, 0.0031, 0.5057], ["Ga", "1a", 0.6481, 0.828, 0.2561], ["Ga", "1a", 0.6577, 0.3231, 0.7541], ["Ga", "1a", 0.6584, 0.3285, 0.2543], ["Ga", "1a", 0.983, 0.4841, 0.5039], ["Ga", "1a", 0.985, 0.0023, 0.5061], ["Ga", "1a", 0.9913, 0.4963, 0.0042], ["O", "1a", 0.1554, 0.8286, 0.4501], ["O", "1a", 0.4846, 0.4846, 0.7016], ["O", "1a", 0.6442, 0.8216, 0.9498], ["O", "1a", 0.9831, 1.0011, 0.1995], ["N", "1a", 0.1498, 0.326, 0.4403], ["N", "1a", 0.1599, 0.338, 0.9402], ["N", "1a", 0.16, 0.8228, 0.9407], ["N", "1a", 0.4841, 0.9993, 0.69], ["N", "1a", 0.4898, 0.4957, 0.1915], ["N", "1a", 0.4992, 0.0016, 0.1899], ["N", "1a", 0.6564, 0.3294, 0.9406], ["N", "1a", 0.6594, 0.3262, 0.4404], ["N", "1a", 0.6602, 0.8367, 0.441], ["N", "1a", 0.9837, 0.4865, 0.19], ["N", "1a", 0.9896, 0.4962, 0.6905], ["N", "1a", 0.9998, 0.9996, 0.6908]], "relaxed_in": "r²SCAN", "starting_structure": "a calculated one from the Open Quantum Materials Database"}, "values": {"host_band_gap_eV": 2.61, "stable_charges": [3, 1, 0], "further_charges_may_be_stable": true, "transition_levels": [{"charges": "+3/+1", "above_valence_band_eV": 0.39, "below_conduction_band_eV": 2.22}, {"charges": "+1/0", "above_valence_band_eV": 2.58, "below_conduction_band_eV": 0.03, "kind": "shallow donor"}]}, "ground_state": {"method": "r²SCAN", "program": "our DFT code", "energy_above_hull_meV_per_atom": 32, "magnetic_order": "none"}, "notes_on_the_results": {"notes": ["Charges from +3 to −1 were calculated, in a supercell of 96 atoms whose images lie 11.1 Å apart. There, at one mean-value k-point, away from Γ, VASP relaxed 15 defect structures with PBEsol, and then, with r²SCAN, the best at each charge that the defect held. A relaxation stops, often at its first step in the second functional, once it is predicted to gain under 4 meV more in the first or 8 meV in the second, and that gain is counted. One that runs out of steps may have up to 50 meV left. The size correction (after Kumagai and Oba) uses a static permittivity of 9.6 to 10.9 by axis. Of three sites it is on the one that is lowest at a charge of +3, by 0.13 and 0.81 eV in PBEsol. Its other charges were started only there, and on another site its levels may differ. Of the twelve sites that N has, only three were calculated.", "VASP then ran HSE06 on five of the defect's structures and on the perfect cell, with the atoms held. Those are the states that were stable in r²SCAN or might become so, and the hybrid hasn't tested any other charge. The valence-band top is the perfect cell's highest level, moved by r²SCAN's step from its k-point to the true top, and the gap of 2.6 eV is HSE06's by our DFT code.", "As the Fermi level rises through the gap, the defect's charge goes from +3 to +1, then 0. (+3/+1) lies 0.39 eV above the valence-band top and 2.22 eV below the conduction-band bottom. It takes more than one electron at once (negative U), and there the charge +2 lies 0.14 eV higher. (+1/0) is shallow: no deeper state of its electron was found, and a hydrogen-like model with a calculated band mass of 0.19 free-electron masses binds it by roughly 0.026 eV. No negative state was found to be stable in the gap (though the crossing (+1/−1) lies only 0.25 eV inside the conduction band).", "Counting from the valence-band top, the study from r²SCAN's energies, in the same gap, has (+3/+1) at 0.34 eV; (+1/0) at 2.55 eV.", "At a charge of +3, its 3 nearest Ga (at first 1.92 Å away) move about 0.5 Å outwards, and its nearest Zn (at first 1.98 Å away) moves about 0.35 Å outwards. At a charge of +1, its 3 nearest Ga (at first 1.92 Å away) move by under 0.05 Å on average, and its nearest Zn (at first 1.98 Å away) moves about 0.1 Å inwards.", "No search was made for a distortion that traps its electron on the host's atoms, and one so light is taken to stay free.", "The study in r²SCAN has these doubts, which the hybrid hasn't tested. With the Fermi level at the valence-band top, O on N's site and a distant vacancy of O together cost 1.5 eV less, so there this vacancy may turn into such a pair.", "A shallow level's depth isn't the hybrid's own, since the model takes its mass and permittivity from the study in r²SCAN. HSE06 often makes so wide a gap too narrow, by a few tenths of an eV or, in the widest, by over 2 eV, so levels may lie further from one edge or both than is given, and one just inside the true gap may be missed."]}, "run_times": {"this_property": ["Our DFT code, r²SCAN single point (32 atoms, 32 k-points): 27 s on 4 vCPUs (Intel Xeon 6975P-C).", "Our DFT code, HSE06 single point (32 atoms, 32 k-points): 8.1 min on 16 vCPUs (AMD EPYC).", "Our DFT code, r²SCAN single point with band energies (32 atoms, 60 k-points, bands at 4 k-points): 56 s on 16 vCPUs (Intel Xeon).", "Our DFT code, r²SCAN DFPT Γ-point phonons, permittivity and Born charges with their ground state (32 atoms, 60 k-points, 120-point k-mesh for the density and further k-points of its own for the field's response): 13 min on 16 vCPUs (AMD EPYC).", "pydefect, finite-size charge corrections, 20 runs: 2 to 3 s each on 4 vCPUs (AMD EPYC), summing to 46 s.", "Its runs, timed or not, include those on the perfect crystal, and the semilocal search for the defect's structures."]}}